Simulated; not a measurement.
{"formula": "Ga3Al2P3S3", "space_group": "Pmm2", "property": "point defect", "of": {"defect": "Eu on Ga's site", "site": ["Ga", "2h", 0.5, 0.1678, 0.492]}, "method": {"name": "HSE06 supercell at one k-point, with the atoms held where r²SCAN left them after a search in PBEsol, and corrected for its size", "program": "VASP 6.6.1, with our DFT code for the band gap and the permittivities, and pydefect 0.10.1 for the correction", "known_error": "Levels of a 4f shell weren't checked against measurement, but in r²SCAN Eu's lay 1.1 and 2.9 eV nearer the valence band, in two crystals, than an empirical model of spectra puts them."}, "notes": ["Each charge's spin was set by Hund's rule. An electron that might trap itself beside it wasn't sought.", "The remaining notes are on the crystal's structure and ground state.", "The gap in r²SCAN is typically 20 to 30% too narrow, by our tests."], "caution": "Some of these results are doubtful; see the notes after them.", "structure": {"cell": {"a": 3.784, "b": 11.364, "c": 5.423}, "sites": [["Ga", "1a", 0, 0, 0], ["Ga", "2h", 0.5, 0.1678, 0.492], ["Al", "2g", 0, 0.344, 0.9824], ["P", "1c", 0.5, 0, 0.7445], ["P", "2g", 0, 0.1737, 0.2393], ["S", "1b", 0, 0.5, 0.2175], ["S", "2h", 0.5, 0.3362, 0.7348]], "relaxed_in": "r²SCAN", "starting_structure": "a calculated one, made by putting other elements into a structure from the Materials Project or the Crystallography Open Database and relaxing it with the learned potential PET-OMat"}, "values": {}, "ground_state": {"method": "r²SCAN", "program": "our DFT code", "energy_above_hull_meV_per_atom": 37, "magnetic_order": "none"}, "notes_on_the_results": {"notes": ["Charges from +2 to −2 were calculated, in a supercell of 66 atoms whose images lie 10.8 Å apart. There, at one mean-value k-point, away from Γ, VASP relaxed 19 defect structures with PBEsol, and then, with r²SCAN, the best at each charge that the defect held. A relaxation stops, often at its first step in the second functional, once it is predicted to gain under 4 meV more in the first or 8 meV in the second, and that gain is counted. One that runs out of steps may have up to 50 meV left. The size correction (after Kumagai and Oba) uses a static permittivity of 8.6 to 10.1 by axis. Of two sites it is on the one that is lowest at a charge of 0, by 1.72 eV in PBEsol. Its other charges were started only there, and on another site its levels may differ.", "VASP then ran HSE06 on three of the defect's structures and on the perfect cell, with the atoms held. Those are the states that were stable in r²SCAN or might become so, with any other spin that lay lowest in PBEsol but that neither of the two could hold, and the hybrid hasn't tested any other charge. The valence-band top is the perfect cell's highest level, moved by r²SCAN's step from its k-point to the true top, and the gap of 2.7 eV is HSE06's by our DFT code.", "Its levels in HSE06 aren't settled, since not every run finished soundly.", "Counting from the valence-band top, the study from r²SCAN's energies, in the same gap, has (+1/0) at 0.43 eV; (0/−1) at 1.16 eV.", "These further numbers aren't settled. By HSE06's own states, at 0 and −1, (0/−1) lies 0.90 eV above the valence-band top."]}, "run_times": {"this_property": ["Our DFT code, r²SCAN single point (11 atoms, 40 k-points): 10 s on 4 vCPUs (Intel Xeon).", "Our DFT code, HSE06 single point with band energies (11 atoms, 36 k-points, bands at 4 k-points): 73 s on 16 vCPUs (Intel Xeon).", "Our DFT code, r²SCAN single point with band energies (11 atoms, 96 k-points, bands at 4 k-points): 18 s on 4 vCPUs (Intel Xeon).", "Our DFT code, r²SCAN DFPT Γ-point phonons, permittivity and Born charges with their ground state (11 atoms, 64 k-points, further k-points of its own for the field's response): 59 s on 16 vCPUs (Intel Xeon).", "pydefect, finite-size charge corrections, 20 runs: 2 to 4 s each on 4 vCPUs (AMD EPYC), summing to 49 s.", "Its runs, timed or not, include those on the perfect crystal, and the semilocal search for the defect's structures."]}}